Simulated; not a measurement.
{"formula": "ScNi12", "space_group": "I4/mmm", "property": "electric field gradients and quadrupole couplings", "method": {"name": "r²SCAN", "program": "our DFT code", "known_error": "In our tests on 74 crystals, none a known magnet or with a U, 83 quadrupole couplings lay typically 10% from the measured ones, but small ones can be far off, and in four salts with nearly degenerate d orbitals Fe's Mössbauer splittings were mostly 1.6 to 3 times too large."}, "notes": ["The gradients are for atoms at rest. Vzz is the tensor's principal value of largest size. A coupling is the size of eQVzz/h, for the isotope's tabulated quadrupole moment Q (Stone, IAEA, INDC(NDS)-0833, 2021). A site's number counts its element's sites in the structure's order.", "The gradients are those of the magnetic state, whose order, uneven filling of the orbitals or slight distortion can give a site a gradient or an asymmetry that the structure's symmetry forbids. Where it makes a site's atoms differ, the largest is given. An NQR line leaves out the hyperfine field of that order, which would split it.", "The remaining notes are on the crystal's structure and ground state.", "r²SCAN can give a metal moments that are too large, or that the real one lacks, and can choose the wrong order."], "caution": "Some of these results are doubtful; see the notes after them.", "values": {"sites": {"Sc": {"Vzz_1e21_V_per_m2": -0.33, "asymmetry": 0.0, "Vzz_axis": "along c", "isotope": "45Sc", "quadrupole_coupling_size_MHz": 1.73, "highest_NQR_line_MHz": 0.372}, "Ni1": {"Vzz_1e21_V_per_m2": -1.65, "asymmetry": 0.27, "isotope": "61Ni", "quadrupole_coupling_size_MHz": 6.45, "highest_NQR_line_MHz": 3.26}, "Ni2": {"Vzz_1e21_V_per_m2": -3.66, "asymmetry": 0.2, "isotope": "61Ni", "quadrupole_coupling_size_MHz": 14.3, "highest_NQR_line_MHz": 7.21}, "Ni3": {"Vzz_1e21_V_per_m2": -1.3, "asymmetry": 0.43, "isotope": "61Ni", "quadrupole_coupling_size_MHz": 5.09, "highest_NQR_line_MHz": 2.62}}}, "structure": {"cell": {"a": 8.054, "c": 4.607}, "sites": [["Sc", "2a", 0, 0, 0], ["Ni", "8f", 0.25, 0.25, 0.25], ["Ni", "8i", 0.3535, 0, 0], ["Ni", "8j", 0.2823, 0.5, 0]], "relaxed_in": "r²SCAN", "starting_structure": "a guess, made by putting other elements into a structure that a learned potential had relaxed, and scaling its cell"}, "ground_state": {"method": "r²SCAN", "program": "our DFT code", "energy_above_hull_meV_per_atom": 55, "magnetic_order": "ferromagnetic"}, "notes_on_the_results": {"notes": ["The gradient at Ni1, Ni2 and Ni3 is less sure than the known error says. In our repeats of gradients over 0.3 × 10²¹ V/m² that passed our other checks, our DFT code's and VASP's sizes differed by over a quarter at 17 of 48 sites of Ni and 12 of 44 of Ir, against 4% of all others.", "At Ni1, Ni2 and Ni3, a coarser mesh of k-points may change the gradient by up to a quarter, or by 0.04 × 10²¹ V/m² where it is small."]}, "run_times": {"this_property": ["Our DFT code, r²SCAN single point with electric field gradients, 2 runs (13 atoms, spin-polarised): 60 s (648 k-points) and 2.4 min (1,296 k-points) on 16 vCPUs (Intel Xeon)."]}}